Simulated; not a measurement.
{"formula": "HfB2", "space_group": "P6/mmm", "property": "relaxed structure and ground state", "method": {"name": "PBE", "program": "VASP 6.6.1", "in_general": "The crystal is relaxed with density functional theory in VASP, a plane-wave PAW code, using PBE, a GGA functional, with spin. DFT starts from a learned potential's guess (PET-MAD or PET-OMat) where that lies near the starting structure, and from the starting structure too where the guess goes far. A few collinear magnetic orders are tried wherever a moment survives, and the relaxation keeps the starting symmetry unless such an order lowers it. All this is at 0 K, for perfectly ordered crystals, without zero-point energy, spin–orbit coupling, a Hubbard U or long-range dispersion forces. VASP gives the energies, forces and stresses, and our own optimiser moves the atoms and the cell, with the stress corrected for the finite cutoff."}, "structure": {"cell": {"a": 3.146, "c": 3.493}, "sites": [["Hf", "1a", 0, 0, 0], ["B", "2d", "1/3", "2/3", 0.5]], "relaxed_in": "PBE", "starting_structure": "a measured one from the Crystallography Open Database", "before_relaxation": {"space_group": "P6/mmm", "cell": {"a": 3.14, "c": 3.48}, "sites": [["Hf", "1a", 0, 0, 0], ["B", "2d", "1/3", "2/3", 0.5]]}}, "values": {"volume_Å3_per_atom": 9.98, "density_g_per_cm3": 11.1, "formation_energy_eV_per_atom": -1.007, "band_gap_eV": 0.0, "magnetic_order": "none"}, "measured": ["Measured at an unlisted temperature: a = 3.140 Å and c = 3.480 Å (Holleck, Journal of Nuclear Materials, 1967; COD 1510711). The relaxed volume is 0.8% larger."], "notes_on_the_results": {"notes": ["Relaxed HfB₂: space group P6/mmm, 3 atoms in the primitive cell, 9.98 Å³ per atom, 11.10 g/cm³", "Neighbours: Hf has 12 B at 2.52 Å and 8 Hf (6 at 3.15 and 2 at 3.49 Å). B has 3 B at 1.82 Å and 6 Hf at 2.52 Å.", "Formation energy: −1.007 eV per atom, from hcp Hf (space group P6_3/mmc) and α-rhombohedral B (space group R-3m).", "Magnetism: no moments. No lower state came from starting with parallel spins.", "Band gap (PBE): none, so it is a metal. Its electrons could fill whole bands, but these overlap the next by at least 1.39 eV. The density of states at the Fermi level, averaged over about 0.1 eV, is 0.09 per eV per atom."]}, "run_times": {"this_calculation": ["VASP, PBE single point, 3 runs (3 atoms, light settings): from 6 s (900 k-points) to 12 s (900 k-points, spin-polarised) on 16 vCPUs, summing to 26 s.", "The learned potential PET-OMat, finite-difference Hessian to precondition DFT's relaxation, 2 runs (3 atoms): 8 s each on 4 vCPUs (AMD EPYC).", "VASP, PBE relaxation, 2 runs (3 atoms, 2 steps): 10 s (900 k-points) and 16 s (4,335 k-points) on 16 vCPUs.", "VASP, PBE single point with band energies (3 atoms, 1,617 k-points, bands at 288 k-points): 7 s on 16 vCPUs (AMD EPYC).", "Together these used 17 vCPU-minutes."]}}